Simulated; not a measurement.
{"material": "amorphous Zr₇₃La₂₇ oxide", "family": "amorphous high-κ oxides", "design": {"base": "Zr", "second": "La", "second_percent": 27, "third": null, "third_percent": 0, "fourth": null, "fourth_percent": 0, "nitrogen": 0}, "nominal_atomic_percent": {"La": 9.42, "O": 65.1, "Zr": 25.48}, "method": "One cell of this glass, which learned potentials quenched from the melt and DFT then relaxed. One cell's values scatter about the glass's. Springs kept the hot anions from pairing. So fast a quench leaves more disorder than a real glass has, and the composition may really crystallise or unmix. VASP then calculated the cells in r²SCAN+rVV10 at one k-point, without spin. A cell counts as relaxed if no force is over 0.15 eV/Å. A learned potential proposes how the ions follow a strain or a field, and directions in which it slides are pinned. That can leave one cell's modulus a fifth too high. The moduli are Voigt's averages, an upper bound. Neighbours are counted within 1.32 times the cation's usual distance to its three nearest anions, and their means are over the cations. The mean bond length averages each kind of bond's median. The formation energy is from the elements' crystals and molecules, whose runs had their own cutoff and k-meshes, with no correction. The electrons' responses are plain r²SCAN's. The spectrum is of independent electrons on a finer mesh, with the empty bands raised by HSE06's shift. Tauc's line is fitted where α is 30,000 to 200,000 per cm, and no gap is given where it ends well below the cells' lowest transitions. The index is at 633 nm, from ε∞ in a finite field, with that spectrum's dispersion.", "check_against_measurements": {"summary": "Against measurements on dense films and bulk glasses of oxides and oxynitrides, this method's mean error, and its root-mean-square error in a change, were: density 1% low and 5% (45 cases); Young's modulus 18% low and 21% (29 cases); index 1% high and 3% (34 cases); dielectric constant κ 3% low and 37% (76 cases); Tauc gap 13% low and 23% (31 cases, and 1 with no value). Over amorphous materials of all sorts, they were 1% high and 2% for 50 bond lengths, and 1% high and 13% for 53 coordination numbers. No formation energy or thermal conductivity was compared.", "properties": {"density": {"bar": "met", "least_change_taken_as_resolved": "12%"}, "Young's modulus": {"bar": "missed, with an error in a change of 21% (23% among films), against a bar of 11% and 64% for predicting no change", "least_change_taken_as_resolved": "26%"}, "refractive index": {"bar": "missed, with an error in a change of 4.1% among films, against a bar of 3.5% and 19% for predicting no change", "least_change_taken_as_resolved": "7%"}, "dielectric constant κ": {"bar": "missed, with an error in a change of 37% (45% among films), against a bar of 15% and 90% for predicting no change", "least_change_taken_as_resolved": "57%"}, "Tauc gap": {"bar": "missed, with an error in a change of 23%, against a bar of 9% and 39% for predicting no change", "least_change_taken_as_resolved": "26%"}, "mean bond length": {"bar": "missed, with an error in a change of 2.7% among films, against a bar of 2% and 22% for predicting no change", "least_change_taken_as_resolved": "4%"}, "mean coordination number": {"bar": "missed, with an error in a change of 13% (15% among films), against a bar of 10% and 69% for predicting no change", "least_change_taken_as_resolved": "17%"}}}, "known_limit": "In the comparison with measurements, five of nine films with much La or Zr had a calculated κ of 1.6 to 1.8 times the measured one, though two of LaLuO₃ had a third too little. So a rise in κ that comes from adding either may not be real.", "atoms_in_the_cell": {"La": 10, "O": 67, "Zr": 26}, "density_g_per_cm3": 5.651, "youngs_modulus_gpa": 101.669, "mean_coordination": 6.611, "mean_bond_length_angstrom": 2.262, "formation_energy_ev_per_atom": -3.689, "bulk_modulus_gpa": 94.768, "shear_modulus_gpa": 38.476, "failures": [], "structure_from_the_learned_potential": {"cubic_cell_side_angstrom": 11.247, "positions_angstrom": {"La": [[6.689, 7.301, 10.707], [3.648, 4.841, 4.87], [1.619, 10.488, 7.956], [2.883, 2.131, 2.492], [7.735, 10.885, 4.761], [10.731, 5.574, 4.488], [5.8, 2.16, 7.769], [5.043, 9.464, 2.325], [0.941, 10.586, 0.89], [8.27, 11.153, 0.724]], "O": [[10.161, 0.024, 4.391], [9.663, 3.453, 4.392], [5.834, 3.877, 9.686], [1.519, 3.754, 5.155], [5.615, 9.946, 5.716], [1.482, 1.591, 0.481], [1.647, 7.977, 8.268], [4.613, 1.364, 9.699], [3.744, 9.105, 9.05], [1.715, 6.624, 4.525], [5.064, 4.258, 6.86], [8.025, 1.523, 3.041], [3.211, 9.328, 0.386], [2.464, 5.642, 7.212], [5.698, 7.196, 8.518], [10.618, 3.491, 1.894], [7.391, 1.964, 10.904], [11.057, 6.877, 6.521], [2.093, 6.811, 0.696], [11.11, 6.384, 9.665], [4.796, 0.562, 0.914], [10.234, 0.916, 1.416], [6.853, 7.458, 2.079], [8.116, 9.161, 6.366], [8.506, 3.022, 8.236], [11.158, 4.361, 7.716], [7.141, 2.288, 5.625], [5.684, 0.412, 3.841], [4.215, 7.074, 6.411], [3.735, 7.743, 2.977], [7.786, 9.776, 2.689], [2.547, 3.285, 8.214], [6.054, 10.041, 8.667], [9.875, 1.11, 10.236], [0.753, 1.455, 8.599], [1.7, 0.75, 5.948], [4.164, 0.813, 7.093], [5.676, 3.197, 1.94], [5.927, 9.457, 0.153], [3.187, 5.97, 9.773], [2.973, 11.019, 3.615], [2.512, 0.008, 9.996], [9.661, 8.04, 4.336], [11.094, 6.455, 2.262], [5.144, 5.897, 0.805], [3.173, 9.46, 6.371], [9.434, 7.99, 8.286], [0.686, 9.084, 10.388], [8.113, 5.754, 9.243], [8.649, 5.771, 2.864], [0.862, 1.3, 3.223], [3.578, 3.19, 0.125], [4.214, 2.38, 4.485], [8.86, 5.305, 6.301], [9.042, 7.062, 0.407], [7.667, 4.768, 0.692], [10.395, 2.092, 6.505], [1.231, 3.775, 10.47], [6.025, 4.604, 4.035], [10.256, 10.427, 7.776], [1.06, 9.308, 2.885], [2.908, 4.592, 2.502], [7.972, 0.52, 7.719], [10.008, 9.302, 1.065], [9.825, 4.057, 10.696], [8.46, 9.433, 10.187], [0.714, 9.307, 5.816]], "Zr": [[4.94, 8.848, 7.289], [10.076, 1.81, 3.254], [6.608, 5.434, 2.308], [6.181, 2.459, 3.767], [8.016, 9.858, 8.238], [9.748, 5.247, 1.203], [9.716, 5.932, 8.05], [10.112, 8.634, 6.255], [9.885, 1.149, 8.26], [1.827, 7.472, 2.665], [2.437, 8.008, 10.23], [4.137, 0.115, 5.268], [8.763, 3.333, 6.175], [2.069, 7.571, 6.368], [4.463, 5.667, 8.026], [3.343, 5.159, 0.656], [4.528, 10.559, 10.343], [0.976, 10.845, 4.368], [5.484, 2.327, 0.121], [2.519, 2.048, 9.89], [8.889, 8.073, 2.439], [7.863, 3.873, 10.02], [1.343, 5.072, 8.93], [1.172, 2.647, 6.712], [10.92, 2.474, 0.116], [10.111, 8.226, 10.393]]}}, "structure_relaxed_by_dft": {"cubic_cell_side_angstrom": 11.24, "positions_angstrom": {"La": [[6.712, 7.357, 10.714], [3.658, 4.833, 4.876], [1.614, 10.472, 7.954], [2.873, 2.138, 2.476], [7.721, 10.888, 4.798], [10.72, 5.564, 4.503], [5.777, 2.147, 7.76], [5.034, 9.492, 2.353], [0.956, 10.584, 0.892], [8.253, 11.141, 0.741]], "O": [[10.151, 0.036, 4.413], [9.648, 3.452, 4.397], [5.833, 3.847, 9.683], [1.517, 3.721, 5.119], [5.593, 10.005, 5.735], [1.488, 1.6, 0.479], [1.669, 7.91, 8.268], [4.612, 1.36, 9.699], [3.732, 9.118, 9.046], [1.718, 6.606, 4.526], [5.093, 4.255, 6.86], [8.017, 1.533, 3.019], [3.22, 9.313, 0.392], [2.503, 5.616, 7.172], [5.706, 7.22, 8.526], [10.622, 3.484, 1.896], [7.365, 1.953, 10.931], [11.058, 6.863, 6.542], [2.095, 6.801, 0.685], [11.115, 6.386, 9.667], [4.69, 0.607, 0.934], [10.223, 0.917, 1.409], [6.884, 7.48, 2.08], [8.078, 9.117, 6.377], [8.493, 3.009, 8.234], [11.161, 4.363, 7.692], [7.123, 2.248, 5.612], [5.671, 0.397, 3.802], [4.229, 7.083, 6.406], [3.741, 7.72, 2.961], [7.832, 9.783, 2.72], [2.544, 3.283, 8.185], [6.048, 10.056, 8.688], [9.859, 1.128, 10.214], [0.748, 1.448, 8.566], [1.705, 0.737, 5.921], [4.102, 0.801, 7.129], [5.616, 3.207, 1.945], [5.954, 9.541, 0.19], [3.2, 5.955, 9.762], [2.973, 10.982, 3.613], [2.497, 0.016, 9.992], [9.679, 8.031, 4.348], [11.084, 6.465, 2.265], [5.186, 5.928, 0.785], [3.157, 9.443, 6.368], [9.411, 7.972, 8.296], [0.703, 9.105, 10.345], [8.094, 5.736, 9.261], [8.653, 5.788, 2.878], [0.859, 1.252, 3.181], [3.552, 3.229, 0.094], [4.212, 2.349, 4.503], [8.848, 5.305, 6.316], [9.05, 7.049, 0.398], [7.684, 4.732, 0.725], [10.378, 2.103, 6.49], [1.196, 3.748, 10.404], [6.053, 4.586, 4.037], [10.239, 10.404, 7.776], [1.058, 9.281, 2.888], [2.936, 4.612, 2.502], [7.965, 0.505, 7.647], [10.036, 9.286, 1.049], [9.825, 4.068, 10.692], [8.441, 9.41, 10.191], [0.711, 9.286, 5.825]], "Zr": [[4.933, 8.869, 7.289], [10.074, 1.806, 3.252], [6.625, 5.454, 2.321], [6.184, 2.435, 3.739], [8.009, 9.844, 8.235], [9.743, 5.24, 1.207], [9.703, 5.915, 8.065], [10.095, 8.611, 6.264], [9.867, 1.147, 8.235], [1.825, 7.445, 2.663], [2.433, 7.997, 10.219], [4.101, 0.165, 5.264], [8.724, 3.339, 6.163], [2.076, 7.563, 6.356], [4.485, 5.678, 8.018], [3.384, 5.184, 0.656], [4.516, 10.565, 10.348], [0.961, 10.81, 4.363], [5.451, 2.342, 0.115], [2.502, 2.053, 9.86], [8.926, 8.077, 2.45], [7.86, 3.854, 10.032], [1.355, 5.078, 8.892], [1.167, 2.627, 6.691], [10.913, 2.474, 0.108], [10.122, 8.223, 10.382]]}}, "run_times": ["melt and quench on the learned potential PET-MAD-S 1.6 (with VASP's single points, to correct its pressure), 6 runs (98 to 103 atoms): 4,768 to 8,440 s each on 4 vCPUs (AMD EPYC, Intel Xeon).", "r²SCAN+rVV10 relaxation in VASP, 6 runs (98 to 103 atoms): 435 to 1,956 s each on 16 vCPUs (AMD EPYC, Intel Xeon).", "r²SCAN response to a field in VASP, 4 runs (98 to 103 atoms): 1,866 to 3,493 s each on 16 vCPUs (AMD EPYC, Intel Xeon).", "r²SCAN+rVV10 force constants in VASP, 4 runs (98 to 103 atoms): 763 to 2,408 s each on 16 vCPUs (AMD EPYC, Intel Xeon).", "r²SCAN+rVV10 elastic constants in VASP, 6 runs (98 to 103 atoms): 1,542 to 2,430 s each on 16 vCPUs (AMD EPYC).", "HSE06 levels in VASP, 4 runs (98 to 103 atoms): 338 to 695 s each on 16 vCPUs (AMD EPYC).", "r²SCAN optical spectrum in VASP, 4 runs (98 to 103 atoms): 948 to 1,513 s each on 16 vCPUs (AMD EPYC, Intel Xeon)."]}